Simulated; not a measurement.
{"formula": "Zn3N2", "space_group": "Ia-3", "property": "relaxed structure and formation energy", "method": {"name": "r²SCAN", "program": "our DFT code", "known_error": "On compounds other than oxides and halides in our tests, it missed measured formation enthalpies by 0.06 eV per atom and volumes by 1.6% on average. Its competing phases and elements may have used one too. Put on one zero, their energies agreed within 0.13 meV per atom in nine of ten, but about one magnetic run in fifty ended in another state."}, "notes": ["A learned potential took the relaxation's first steps, and DFT finished it. No distortion of lower symmetry was looked for, except any that an order of spins or orbitals brings, so the crystal may be unstable against one.", "The hull is built from a list of measured and predicted phases of these elements, in the same method. Most of those were relaxed by a learned potential and then loosely by DFT, which in a few left the potential's cell as it was.", "A label such as N1 counts that element's sites, in the structure's order.", "The formation energy is relative to hcp Zn and N₂ molecules."], "caution": "Some of these results are doubtful; see the notes after them.", "values": {"formation_energy_eV_per_atom": -0.029, "energy_above_hull_meV_per_atom": 0, "cohesive_energy_eV_per_atom": 2.83, "band_gap_eV": 0.12, "gap_is_direct": true, "least_direct_gap_eV": 0.12, "density_g_per_cm3": 6.49, "volume_Å3_per_atom": 11.47, "magnetic_order": "none", "dimensions_of_bonding": 3, "is_polar": false, "nearest_neighbours_Å": {"Zn–N": 1.99}, "neighbours": {"Zn": "4 N at 1.99 to 2.28 Å and 5 Zn (2 at 2.69, 2 at 2.74 and 1 at 2.77 Å)", "N1": "6 Zn at 2.11 Å", "N2": "6 Zn (2 at 1.99, 2 at 2.05 and 2 at 2.28 Å)"}, "lowest_mixture_of_other_formulas": [{"formula": "Zn", "share_of_atoms": 0.6}, {"formula": "N2", "space_group": "Pa-3", "share_of_atoms": 0.4, "formation_energy_eV_per_atom": -0.016, "structure_is_from": "the Materials Project"}], "energy_above_that_mixture_meV_per_atom": -23}, "measured": ["The measured enthalpy of formation is −0.0902 eV per atom, by oxide melt drop solution calorimetry, taken here to be of the form with space group Ia-3 (McHale et al., Chemistry of Materials, 1997).", "Another published value of the enthalpy of formation is −0.047 eV per atom, at 298 K, taken here to be of the form with space group Ia-3 (quoted by Friedrich and Curtarolo, arXiv:2310.18187, 2023).", "The measured band gap is 0.99 eV, extrapolated to remove the Moss–Burstein shift, at an unstated temperature, from optical measurements, on single-crystalline films, taken here to be of the form with space group Ia-3 (John et al., Journal of Applied Physics, 2021).", "The measured electron mass is 0.08 ± 0.03 mₑ, derived with a model of a nonparabolic band, by optical measurements, on films (Cao et al., Journal of Applied Physics, 2016).", "A measured enthalpy of formation is usually for about 298 K, and from the elements in their standard states. It includes zero-point motion and the heat that the compound and its elements take up from 0 K, which a calculated formation energy leaves out.", "A measured gap includes the effects of vibrations and of spin–orbit coupling, which usually narrow it, and an optical one is lower again by the exciton's binding. Where the gap is indirect, a value that isn't said to be direct or indirect may be the lowest direct gap.", "Measured on Zn3N2 (cubic anti-bixbyite, Ia-3): band gap 1.2 eV (film, optical transmittance and reflectance).", "Measured on Zn3N2 (cubic, Ia-3): band gap 1.23 eV (film).", "Measured: density 6.22 g/cm³ (cubic, 298 K).", "Measured: density 6.4 g/cm³ (cubic, X-ray).", "Measured: density 6.22 g/cm³ (cubic D5_3 type).", "Measured: formation enthalpy -23 kJ/mol, or -0.047 eV/atom (298 K, Kubaschewski thermochemical tables).", "Measured: formation enthalpy -22.2 kJ/mol (cubic D5_3 type, 298 K).", "Measured: formation enthalpy -23 kJ/mol (298 K, Kubaschewski thermochemical tables).", "Measured on Zn3N2 (cubic anti-bixbyite, Ia-3): optical gap 1.35 eV (film, optical transmittance and reflectance).", "Measured on Zn3N2 (Ia-3): optical gap 1.25 eV (film, optical transmission).", "Measured on Zn3N2 (cubic anti-bixbyite, Ia-3): optical gap 1.31 eV (film, optical transmittance and reflectance).", "Measured on Zn3N2 (anti-bixbyite, Ia-3): optical gap 1.49 eV (direct; sputtered polycrystalline film with about 5 at.% oxygen, Tauc plot)."], "structure": {"cell": {"a": 9.716}, "sites": [["Zn", "48e", 0.0997, 0.1484, 0.6234], ["N", "8a", 0, 0, 0], ["N", "24d", 0.2706, 0, 0.25]], "relaxed_in": "r²SCAN", "before_relaxation": {"source": "a calculated one from the Materials Project", "space_group": "Ia-3", "cell": {"a": 9.731}, "sites": [["Zn", "48e", 0.0998, 0.1479, 0.6239], ["N", "8a", 0, 0, 0], ["N", "24d", 0.2709, 0, 0.25]]}}, "notes_on_the_results": {"notes": ["With a gap as narrow as this crystal's, r²SCAN can put the wrong valley lowest, as it does in Ge.", "Through its 4 N, Zn shares edges with 4 Zn, and corners with 12 Zn (Zn–N–Zn 88 to 180°).", "Only estimates put some other structures of this formula higher, so one may still be lower. They rest partly on a stored DFT result in ABINIT's r²SCAN, shifted by a fit to the scale of our DFT code's r²SCAN, and partly on a structure that a learned potential relaxed, and DFT didn't. The nearest are in space groups Pnma and P6_3/mmc, and are estimated to lie about 20 and 20 meV per atom higher.", "The relaxed crystal is itself among the listed phases, one from the Materials Project, and the Materials Project or the COD lists a sample in its space group.", "No moments survive from a start with parallel spins.", "The band gap is direct, at Γ.", "In r²SCAN, a gap as narrow as this crystal's is often half the real one, or less."]}, "run_times": {"relaxation_and_ground_state": ["The learned potential PET-MAD, first guess at the structure, which DFT may not use (40 atoms): 16 s on 4 vCPUs (AMD EPYC).", "Our DFT code, r²SCAN single point, 5 runs (40 atoms): from 7 s (3×3×3 k-mesh, light settings) to 21 s (128 k-points) on 4 vCPUs, summing to 67 s.", "Our DFT code, r²SCAN relaxation (40 atoms, 4×4×4 k-mesh, 5 steps): 26 s on 4 vCPUs (Intel Xeon 6975P-C).", "Our DFT code, r²SCAN single point with band energies (40 atoms, 4×4×4 k-mesh, bands at 23 k-points): 14 s on 16 vCPUs (AMD EPYC).", "Our DFT code, r²SCAN single point with band energies, 2 runs (40 atoms, 4×4×4 k-mesh, bands at 2 k-points): 16 s each on 4 vCPUs (AMD EPYC).", "Together these used 13 vCPU-minutes."]}}